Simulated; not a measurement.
{"property": "capture of carriers at a defect's level", "host": "crystalline InGaZnO₄, with Ga and Zn ordered in rows", "formula": "InGaZnO4", "space_group": "P2/m", "defect": "Zn on a site of Ga next to a vacancy of Ga", "symbol": "Zn_Ga–v_Ga", "level": "(+2/+1)", "series": ["Capture at the levels of Zn_Ga–v_Ga in crystalline InGaZnO₄, with Ga and Zn ordered in rows", "Capture at the (+2/+1) level of Zn_Ga in crystalline InGaZnO₄, with Ga and Zn ordered in rows, alone and with a neighbouring defect", "Capture at the (+2/+1) level of v_Ga in crystalline InGaZnO₄, with Ga and Zn ordered in rows, alone and with a neighbouring defect"], "method": "Every value is calculated by DFT, and not measured, in our plane-wave PAW DFT code. Each is under its method's name: the screened hybrid HSE06; DD-r²SCAN, which is r²SCAN with a share of 1/ε∞ = 0.247 of unscreened exact exchange; the middle-range hybrid HISS; or plain r²SCAN, whose gap is too narrow. The cell has 168 sites, on r²SCAN's lattice, with one mean-value k-point and smooth cutoffs centred on 510 eV (HSE06 and HISS) and 540 eV (DD-r²SCAN and r²SCAN). Each charge's start came from a search of many sites, shapes and spins in r²SCAN and HSE06, on an earlier build. HSE06 relaxed those starts. To find two states that a downhill path joins, one charge's structure is then given the other charge and relaxed. Each method relaxed both states at those spins, and followed each along the line through the minima, with closed shells kept unpolarised. Lower electronic states were searched for at both minima's structures, and not at the other points. The points take a looser SCF tolerance than the default, which moved a test's energy by under 0.2 meV. Where the carrier leaves its orbital on the defect, the difference of the two curves is extended as a straight line. Levels have Kumagai and Oba's correction (Phys. Rev. B 89, 195205), and count from that method's own band edges. The ions beyond the cell are added, as a second vibration that a point charge displaces, to the relaxation energies, Huang–Rhys factors, light, barriers and cross-sections. Cross-sections follow Alkauskas, Yan and Van de Walle (Phys. Rev. B 90, 075202), on each method's anharmonic curves. All take HSE06's electron–phonon coupling with the bands within 26 meV of the edge, uncorrected for the cell's charge, and a point charge's Sommerfeld factor at HSE06's harmonic mean mass. That analysis is by our own code. There is no spin–orbit coupling, dispersion term, vibrational entropy or narrowing of the gap by vibrations.", "lab_check": {"result": "This kind missed most of the marks that were set before it was compared with measurements. Only its levels passed. The figures are HSE06's, mostly for Si, Ge and GaN, and no gate oxide or silicon nitride was checked.", "levels": "Passed in HSE06 and DD-r²SCAN, and missed in the other two. 55 of 57 were found, and missed by 0.13 eV on average (10% of the gap), and by up to 0.67. DD-r²SCAN's missed by 0.13, HISS's by 0.18 and r²SCAN's by 0.28. Differences within a host missed by 0.14 eV, which is 90% of their mean size, though those over 0.2 eV had the right sign in 93% of pairs. The only three in oxides (Ga₂O₃ and ZnO) were all about 0.4 eV too shallow (34 to 71% of their depth). HSE06's gaps of GaN and AlN are 8% too narrow, and the other hybrids' 5 to 16% too wide. Oxides' gaps may be further off.", "relaxation_energies": "Missed. 20 were too large by 0.17 eV on average (53% of the measured mean), as an offset and not a factor, and the other hybrids' were larger still. In GaN about 0.07 eV of that comes from how the measured ones are defined. Changes within a host were good to 28%, and those over 0.1 eV had the right sign in 96% of pairs. Ten phonon energies were 37% too low, largely as they leave out the ions beyond the cell.", "light": "Missed. All 16 energies were too low, by 0.45 eV on average (17%; DD-r²SCAN's missed by 12% and HISS's by 11%) and by up to 1.3 in ZnO, though changes over 0.2 eV within a host all had the right sign. Ten widths in GaN were within 11% on average, but their order was unreliable.", "cross_sections": "Missed badly. 30 of 44 got a value. The 16 that release under three times their relaxation energy were off by a median factor of 10, and by up to 10⁵. The other 14 were off by a median factor of about 6,000, and by up to 10¹⁰ or more, nearly all too low, as were all 7 at attractive centres.", "barriers": "Missed. The cross-sections' own had a value for only 11, which missed by 0.02 eV on average, or as much as their size. Of the 16 classical barriers on the curves, 8 were under 0.1 eV, and the rest were 0.12 to 2.3 eV. So a high barrier or a small cross-section here doesn't show that the real capture is slow."}, "known_error": "A random sample, of 69 levels of 25 defects, was repeated in HSE06 in a cell about twice as large, at one k-point. In gaps over 2 eV the levels moved by 0.3% of the gap on average, the relaxation energies by 1.5% of their mean and the barriers by 5% of theirs. In narrower gaps those were 1.3%, 7% and 27%, the last mostly in a few cases. Cross-sections typically moved under twofold, but at worst by over 10⁵ (in Ge). By the later, fuller set of those repeats, about one in nine distances between the minima, and one in seven Huang–Rhys factors, moved by 10% or more. Searching 26 crossings in all coordinates changed their barriers by about 20% of their mean, and lowered 5 by over 0.1 eV. In a small cell, VASP's HSE06 repeated 172 sums of the two relaxation energies to 0.3% of their mean in the wider gaps, and to 0.5% in the narrower. In one more it ended in another electronic state, and was 55% higher. A barrier that rests on an extended curve is rough. Searching 61 defects again, with three times the random moves, found a lower state at 7 of their 183 stable charges (4%).", "definitions": "Q is the mass-weighted distance along the straight line from the higher charge's minimum (x = 0) to the lower's (x = 1). A charge's relaxation energy is its energy at the other's structure above its own minimum. Its phonon energy is from the cell's curvature along Q about that minimum, and its Huang–Rhys factor counts the phonons in its relaxation. A barrier on the curves is the least classical energy at which the two states meet, with the carrier at its band's edge. Tunnelling or a crossing off the line can make a real activation energy far lower, and a repulsive centre's field adds to it. Marcus's is (released − λ)²/4λ, for the mean relaxation energy λ, where the two are within twofold. A capture is inverted if it releases more than the final charge's relaxation energy. Light's energies are vertical ones, between the level and that band's edge. They're given where they lie in the gap and both charges keep the carrier on the defect, and don't show that it glows. A width is at half height, for a Gaussian. It takes one vibration along the line for all those in the cell, and so is narrower than they would give wherever soft and stiff ones both take part. A cross-section is for direct capture by many phonons alone, into one final structure, and is the coefficient over √(3kT/m), with the density-of-states mass. It leaves out capture through excited or hydrogen-like states, other vibrations, Auger capture and light, so a real one can be far larger. The carrier is taken to be in its band, though many oxides trap holes by themselves. A host's atom between the sites, with an empty site beside it, has sometimes just swung aside by about 1 Å, with its bonds whole. A small v is a vacancy.", "notes_with_values_in_HSE06_unless_they_name_another_method": ["Some of these results are doubtful; see the notes after them."], "band_gap_eV": {"HSE06": 3.02, "DD-r²SCAN": 4.08, "HISS": 4.04, "r²SCAN": 1.79}, "level_above_valence_band_eV": {"HSE06": 0.16, "DD-r²SCAN": 0.78, "HISS": 0.68, "r²SCAN": -0.3}, "distance_between_the_minima_u½Å": {"HSE06": 2.58, "DD-r²SCAN": 4.42, "HISS": 4.57, "r²SCAN": 2.37}, "longest_move_of_an_atom_Å": {"HSE06": 0.14, "DD-r²SCAN": 0.28, "HISS": 0.3, "r²SCAN": 0.38}, "part_of_each_relaxation_energy_from_ions_beyond_the_cell_eV": 0.26, "states": [{"charge": 2, "net_spin_μB": 4, "structure_in_HSE06": "One O lies 0.90 Å from a 5-fold site of Ga, with 1 O at 1.19 Å. One Zn lies 0.67 Å from a 5-fold site of Ga, with 4 O at 1.85 to 2.32 Å. A 4-fold site of O is empty, 1.07 Å from the O and 2.56 Å from the Zn. Those two atoms are 2.88 Å apart. Of the host's other atoms, these have drawn apart: Zn–O from 1.98 to 2.67 Å and O–Zn from 1.98 to 2.70 Å.", "relaxation_is_a_rough_one_from_an_extended_curve_in": "HSE06 and r²SCAN", "relaxation_energy_eV": {"HSE06": 0.64, "DD-r²SCAN": 0.86, "HISS": 1.02, "r²SCAN": 0.32}, "phonon_energy_meV": {"HSE06": 24, "DD-r²SCAN": 19, "HISS": 20, "r²SCAN": 10}, "Huang_Rhys_factor": {"HSE06": 20.0, "DD-r²SCAN": 35.0, "HISS": 43.0, "r²SCAN": 9.4}}, {"charge": 1, "net_spin_μB": 3, "structure_in_HSE06": "One O lies 0.90 Å from a 5-fold site of Ga, with 1 O at 1.19 Å. One Zn lies 0.66 Å from a 5-fold site of Ga, with 4 O at 1.85 to 2.29 Å. A 4-fold site of O is empty, 1.06 Å from the O and 2.56 Å from the Zn. Those two atoms are 2.88 Å apart. Of the host's other atoms, these have drawn apart: Zn–O from 1.98 to 2.66 Å and O–Zn from 1.98 to 2.66 Å.", "relaxation_energy_eV": {"HSE06": 0.86, "DD-r²SCAN": 1.29, "HISS": 1.52, "r²SCAN": 0.32}, "phonon_energy_meV": {"HSE06": 29, "DD-r²SCAN": 28, "HISS": 29, "r²SCAN": 11}, "Huang_Rhys_factor": {"HSE06": 24.0, "DD-r²SCAN": 40.0, "HISS": 48.0, "r²SCAN": 9.7}}], "electron_capture": {"reaction": "Zn_Ga–v_Ga(+2) + e⁻ → Zn_Ga–v_Ga(+1)", "centre": "attractive", "energy_released_eV": {"HSE06": 2.86, "DD-r²SCAN": 3.3, "HISS": 3.37, "r²SCAN": 2.09}, "barrier_rests_on_an_extended_curve_in": "HSE06, DD-r²SCAN, HISS and r²SCAN", "barrier_on_the_curves_eV": {"r²SCAN": "over 1.6"}, "Marcus's_barrier_eV": {"HSE06": 1.49, "DD-r²SCAN": 1.16, "HISS": 0.86, "r²SCAN": 2.44}, "emitted_light_eV": {"HSE06": 2.0, "DD-r²SCAN": 2.01, "HISS": 1.85, "r²SCAN": 1.77}, "its_width_at_0_K_eV": {"HSE06": 0.42, "HISS": 0.45, "r²SCAN": 0.32}, "doubts_on_the_cross_section": "In HSE06 the capture releases over three times its relaxation energy, where one vibration gives far too little, and other routes usually take over. An attractive centre often captures much faster through its hydrogen-like states.", "direct_multiphonon_cross_section_at_300_K_cm²": {"HSE06": "under 1e-24"}, "in_HSE06": {"coupling_eV_per_u½Å": 0.0063, "coupling_taken_at": "Zn_Ga–v_Ga(+2)", "Sommerfeld_factor_at_300_K": 14.0}}, "hole_capture": {"reaction": "Zn_Ga–v_Ga(+1) + h⁺ → Zn_Ga–v_Ga(+2)", "centre": "repulsive", "energy_released_eV": {"HSE06": 0.16, "DD-r²SCAN": 0.78, "HISS": 0.68, "r²SCAN": -0.3}, "barrier_rests_on_an_extended_curve_in": "DD-r²SCAN and HISS", "barrier_on_the_curves_eV": {"DD-r²SCAN": 0.01, "HISS": 0.06}, "Marcus's_barrier_eV": {"HSE06": 0.12, "DD-r²SCAN": 0.02, "HISS": 0.07, "r²SCAN": 0.3}, "absorbed_light_that_frees_the_carrier_eV": {"HSE06": 1.02, "DD-r²SCAN": 2.07, "HISS": 2.2}, "direct_multiphonon_cross_section_at_300_K_cm²": {"HSE06": 8.1e-20}, "in_HSE06": {"coupling_eV_per_u½Å": 0.02, "coupling_taken_at": "Zn_Ga–v_Ga(+2)", "Sommerfeld_factor_at_300_K": 0.00055, "coefficient_at_300_K_cm³_per_s": 6.6e-13, "cross_section_cm²": {"150 K": 1.1e-21, "450 K": 6e-19}, "its_activation_energy_near_300_K_eV": 0.14}}, "agreement_between_methods": {"the_level_lies": {"in the gap's lower half": "HSE06, DD-r²SCAN and HISS", "outside the gap": "r²SCAN"}, "the_lower_barrier_on_the_curves_is": {"the hole's": "HSE06, DD-r²SCAN and HISS"}, "the_electron's_capture_is": {"inverted": "HSE06, DD-r²SCAN, HISS and r²SCAN"}, "the_hole's_capture_is": {"not inverted": "HSE06, DD-r²SCAN, HISS and r²SCAN"}, "range_of_λ_among_the_hybrids_as_percent_of_its_mean": 50}, "atoms_in_HSE06": {"orbital_that_takes_the_carrier": "By Löwdin's projections at x = 0.5 and one k-point, which can make like atoms differ, it has 40% on O8 (mostly p), 19% on O9 (mostly p) and 6% on Zn4 (mostly d), and 7% on the half of the atoms that is furthest from the defect.", "bonds_and_near_distances_that_change_most_Å_from_+2_to_+1": ["O8–O9 2.46 → 2.66", "O2–O9 3.42 → 3.54", "O12–Zn5 2.343 → 2.452", "Zn4–O8 2.099 → 1.991", "O8–Zn5 2.028 → 1.922", "Ga1–O9 1.898 → 1.832", "Zn4–O11 1.912 → 1.977", "O9–Zn6 2.015 → 1.951"], "columns": "atom | place at x = 0, in Å from the defect's middle | move to x = 1, in Å | moments at x = 0 and 1, in μB | Bader charges likewise", "nearest_atoms": ["O1 | 0.79 0.46 -0.74 | -0.01 0.00 -0.01 | 1.00 1.00 | 0.04 0.04", "Zn1 | -0.65 -0.38 1.62 | 0.01 -0.01 -0.01 | 0.02 0.02 | 1.31 1.31", "O2 | 1.07 0.59 0.41 | -0.04 0.02 0.00 | 0.84 0.83 | -0.13 -0.14", "O3 | -0.18 -0.12 3.38 | -0.01 0.00 0.00 | 0.01 0.00 | -1.31 -1.31", "O4 | -1.83 0.90 0.83 | -0.01 0.00 0.00 | 0.01 0.01 | -1.30 -1.30", "O5 | -0.15 -2.05 0.83 | 0.00 -0.02 0.01 | 0.01 0.01 | -1.30 -1.30", "Zn2 | -2.07 1.00 -1.24 | -0.01 0.00 0.00 | 0.01 0.01 | 1.34 1.33", "Zn3 | -0.18 -2.32 -1.24 | 0.01 0.00 0.01 | 0.01 0.01 | 1.34 1.33", "O6 | 1.44 3.00 -0.74 | 0.00 0.03 0.01 | 0.06 0.04 | -1.27 -1.28", "O7 | 1.50 0.86 -3.25 | -0.01 0.01 0.00 | 0.81 0.80 | -0.79 -0.79", "O8 | 3.34 -0.37 -0.70 | -0.04 0.10 -0.02 | 0.60 0.05 | -0.93 -1.28", "Ga1 | 1.47 -2.98 1.28 | 0.02 -0.02 0.02 | 0.01 0.00 | 2.00 1.99", "Zn4 | 3.45 -0.23 1.39 | -0.05 -0.01 -0.12 | 0.05 0.01 | 1.36 1.34", "O9 | 3.12 -2.07 1.05 | -0.01 -0.10 0.09 | 0.22 0.00 | -1.21 -1.34", "O10 | -0.31 3.77 1.10 | -0.01 0.00 0.01 | 0.00 0.00 | -1.34 -1.34", "Zn5 | 4.84 0.90 -1.23 | -0.08 -0.03 -0.02 | 0.02 0.00 | 1.37 1.35", "O11 | 3.15 -0.05 3.27 | -0.01 0.00 -0.05 | 0.01 0.00 | -1.30 -1.30", "O12 | 4.93 0.95 1.11 | 0.03 0.01 0.08 | 0.02 0.00 | -1.32 -1.34", "Zn6 | 4.87 -3.01 1.38 | -0.02 0.00 0.00 | 0.01 0.00 | 1.36 1.36"]}, "curves_in_HSE06": {"columns": "x | Q in u½Å | the cell's energy in eV above its own minimum, of Zn_Ga–v_Ga(+2) | of Zn_Ga–v_Ga(+1). Brackets mark a point that the curve leaves out, as one charge's electrons are changing their state there or before it, and a dash one that wasn't obtained.", "points": ["-2.34 | -6.02 | 2.604 | –", "-1.73 | -4.45 | 1.404 | –", "-1.14 | -2.94 | 0.606 | –", "-0.57 | -1.47 | 0.148 | (1.105)", "0.00 | 0.00 | 0.000 | 0.599", "0.25 | 0.64 | 0.027 | 0.357", "0.50 | 1.29 | 0.105 | 0.164", "0.75 | 1.93 | 0.220 | 0.042", "1.00 | 2.58 | (0.331) | 0.000", "1.46 | 3.76 | (0.546) | 0.148", "1.92 | 4.95 | – | 0.608", "2.39 | 6.15 | – | 1.406", "2.87 | 7.40 | – | 2.606"]}, "host_crystal": {"primitive_cell_Å": ["6.6346 0.0248 0.0275", "-1.6479 2.8543 0.0000", "1.6985 0.9806 8.6074"], "supercell_matrix": [[-2, -3, 1], [0, 3, -1], [-1, -3, -1]], "nearest_image_Å": 13.2, "means_over_directions_in_r²SCAN": {"optical_permittivity": 4.05, "static_permittivity": 11.9, "mean_longitudinal_optical_phonon_meV": 70}, "masses_of_one_band_and_valley_in_HSE06": {"electron": {"density_of_states": 0.25, "harmonic_mean": 0.25}, "hole": {"density_of_states": 2.1, "harmonic_mean": 1.7}}}, "notes_on_the_results": {"notes_with_values_in_HSE06_unless_they_name_another_method": ["The search for starts, in HSE06 or r²SCAN, met a state well under its own lowest Zn_Ga–v_Ga(+2), at this charge or another, in which the host had rearranged further or another defect had formed. That state wasn't taken as a start.", "The search for starts, in HSE06 or r²SCAN, met a state well under its own lowest Zn_Ga–v_Ga(+1), at this charge or another, in which the host had rearranged further or another defect had formed. That state wasn't taken as a start.", "When the search's Zn_Ga–v_Ga(+1), which is 0.14 eV above the lowest, was given a hole, it relaxed to a state 0.11 eV above the lowest Zn_Ga–v_Ga(+2).", "In DD-r²SCAN, HISS and r²SCAN an atom ended over 0.25 Å from its start, so the values are for another structure than HSE06's.", "In DD-r²SCAN and HISS the carrier changes its orbital on the defect between the minima. The curves keep to one orbital, so barriers beyond that change are less sure.", "In r²SCAN the level lies outside the gap, so one of the two charges would give up its carrier to a band.", "In r²SCAN the carrier's orbital reaches across much of the cell, so its values may depend on the cell's size."]}, "run_times": ["HSE06 relaxation and search for lower electronic states in our DFT code, 4 runs (167 atoms): 39 to 50 s each on one H100.", "HSE06 in our DFT code: both charges' relaxations, the points of both curves, and the searches for lower electronic states (167 atoms): 340 s on one H100.", "HSE06 relaxation of the perfect supercell, and band edges in the primitive cell, in our DFT code (168 atoms): 20 s on one H200.", "HSE06 electron–phonon couplings with the band edges in our DFT code (167 atoms): 234 s on one H100.", "DD-r²SCAN in our DFT code: both charges' relaxations, the points of both curves, and the searches for lower electronic states (167 atoms): 521 s on one H100.", "DD-r²SCAN relaxation of the perfect supercell, and band edges in the primitive cell, in our DFT code (168 atoms): 27 s on one H200.", "HISS in our DFT code: both charges' relaxations, the points of both curves, and the searches for lower electronic states (167 atoms): 428 s on one H100.", "HISS relaxation of the perfect supercell, and band edges in the primitive cell, in our DFT code (168 atoms): 41 s on one H200.", "r²SCAN in our DFT code: both charges' relaxations, the points of both curves, and the searches for lower electronic states (167 atoms): 1,555 s on 32 vCPUs (Intel Xeon 6975P-C).", "r²SCAN relaxation of the perfect supercell, and band edges in the primitive cell, in our DFT code (168 atoms): 18 s on 32 vCPUs (AMD EPYC)."]}